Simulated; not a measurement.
{"formula": "LiBiF6", "space_group": "R-3", "property": "band gap under pressure", "method": {"name": "r²SCAN, from cells of slightly less and more volume with the shape and atoms relaxed, at 0 K", "program": "dft", "known_error": "In our tests of r²SCAN on nine mostly stiff crystals without moments, the gap's dE/d ln V was on average 1.0 eV from the measured one and its dE/dP 7 meV per GPa, though a soft crystal's error per GPa can be many times that."}, "notes": ["The slopes leave out spin–orbit coupling, which can change them.", "The remaining notes are on the crystal's structure and ground state.", "The gap of a halide in r²SCAN is typically 25 to 35% too narrow, by our tests."], "caution": "Some of these results are doubtful; see the notes after them.", "structure": {"cell": {"a": 5.113, "c": 14.006}, "sites": [["Li", "3a", 0, 0, 0], ["Bi", "3b", 0, 0, 0.5], ["F", "18f", 0.0001, 0.3627, 0.7505]], "relaxed_in": "r²SCAN", "starting_structure": "a calculated one from the Materials Project"}, "values": {"gap_slope_with_pressure_meV_per_GPa": -11.7, "gap_slope_with_log_volume_eV": 0.21, "least_direct_gap_slope_with_log_volume_eV": -0.17, "hydrostatic_bulk_modulus_GPa": 18.1}, "ground_state": {"method": "r²SCAN", "program": "dft", "energy_above_hull_meV_per_atom": 0, "band_gap_eV": 3.73, "band_gap_with_spin_orbit_eV": 3.77, "magnetic_order": "none"}, "notes_on_the_results": {"notes": ["With 2% less and more volume (steps of 0.02 in ln V), and the shape and atoms relaxed, the pressure changes by +0.40 and −0.33 GPa, which is a bulk modulus of 18.1 GPa. Each 1% of volume changes a by 0.48% and c by 0.05%.", "The r²SCAN gap changes by −5 meV when squeezed and by +4 meV when stretched, so dE/d ln V is 0.21 eV and dE/dP is −11.7 meV per GPa.", "The least direct gap changes by +2 meV when squeezed and by −4 meV when stretched, so its dE/d ln V is −0.17 eV and its dE/dP is 9.2 meV per GPa.", "A slope of under 1 eV in the volume is within the method's error, so even its sign is unsure."]}, "run_times": {"this_property": ["r²SCAN relaxation in a fixed cell, 7 runs (8 atoms, 432 k-points): from 5 s (1 step) to 11 s (3 steps) on 16 vCPUs (AMD EPYC), summing to 57 s.", "r²SCAN single point with band energies, 3 runs (8 atoms, 98 k-points): from 6 s (bands at 42 k-points) to 8 s (bands at 38 k-points) on 4 vCPUs (AMD EPYC), summing to 21 s.", "Together these used 17 vCPU-minutes."]}}